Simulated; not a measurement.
{"formula": "AlCrSe3", "space_group": "Pnma", "property": "phonon spectrum", "method": {"name": "harmonic phonons by finite displacements in r²SCAN", "program": "The DFT code for the forces and phonopy 4.13 for the interpolation, with our own scripts for the force constants and sums", "known_error": "In our tests of r²SCAN on magnetic insulators, mostly with a U, the highest optical frequency at Γ, without any longitudinal shift, was typically 1% from the measured one and at worst 35% (17 crystals), and the entropy, which lacks the spins' part, up to 22% too low (4)."}, "notes": ["The force constants are from frozen waves at 9 distinct wavevectors, on a superlattice that is at least 15 Å across.", "The LO–TO splitting is from Born charges and ε∞ found by perturbation theory with PBEsol+U, on the crystal as relaxed in PBEsol+U, with a U of 2.8 eV on Cr, so the longitudinal modes and the highest frequency are less sure than the rest.", "The sums over the modes are given whether or not the crystal survives to each temperature, and leave out anharmonicity, thermal expansion and the spins' part.", "An instability between the calculated wavevectors could be missed, as could a weak one to a uniform strain.", "The Debye temperature is that of a Debye spectrum with the same mean frequency, and can lie far from the usual one, which rests on the sound waves.", "The dispersion's lines are in the reciprocal axes of the conventional cell, and run from Γ up to the wave that doubles the primitive cell. A point with * is interpolated, which is least sure for the lowest branches, and can make a real mode imaginary. At ζ = 0 the longitudinal modes have their shift for that direction.", "Wavevectors q are in the reciprocal axes of the conventional cell.", "The remaining notes are on the crystal's structure and ground state.", "r²SCAN can choose the wrong magnetic order, or give one to a crystal that really has none."], "caution": "The crystal's structure or ground state is in some doubt; see the notes after the results.", "structure": {"cell": {"a": 10.248, "b": 3.756, "c": 12.445}, "sites": [["Al", "4c", 0.2324, 0.25, 0.2072], ["Cr", "4c", 0.4038, 0.25, 0.8897], ["Se", "4c", 0.2656, 0.25, 0.3947], ["Se", "4c", 0.4077, 0.25, 0.6802], ["Se", "4c", 0.4252, 0.25, 0.0961]], "relaxed_in": "r²SCAN", "starting_structure": "a guess, made by putting other elements into another crystal's structure, and relaxing or resizing it with learned potentials"}, "values": {"has_imaginary_modes": false, "highest_frequency_cm-1": 410, "optical_frequencies_at_gamma_cm-1": [30, 46, 53, 63, 65, 66, 68, 85, 85, 86, 88, 96, 101, 105, 111, 112, 115, 134, 140, 143, 144, 146, 148, 151, 151, 158, 160, 167, 168, 196, 200, 209, 214, 228, 228, 238, 238, 246, 246, 248, 251, 266, 267, 269, 273, 334, 334, 334, 334, 374, 376, 385, 387, 389, 391, 397, 409], "frequencies_at_zone_boundary_cm-1": {"q = (0, 0, 1/2)": [27, 27, 29, 29, 47, 47, 61, 61, 63, 63, 76, 76, 92, 92, 102, 102, 109, 109, 111, 111, 141, 141, 144, 144, 145, 145, 152, 152, 157, 157, 168, 168, 198, 198, 212, 212, 227, 227, 238, 238, 246, 246, 253, 253, 267, 267, 273, 273, 334, 334, 334, 334, 375, 375, 387, 387, 394, 394, 409, 409], "q = (1/2, 0, 1/2)": [29, 29, 31, 31, 52, 52, 56, 56, 58, 58, 90, 90, 96, 96, 99, 99, 106, 106, 110, 110, 134, 134, 143, 143, 144, 144, 152, 152, 165, 165, 165, 165, 200, 200, 212, 212, 228, 228, 238, 238, 246, 246, 249, 249, 269, 269, 273, 273, 334, 334, 334, 334, 380, 380, 387, 387, 394, 394, 408, 408], "q = (1/2, 0, 0)": [31, 31, 38, 38, 48, 48, 58, 58, 60, 60, 75, 75, 96, 96, 105, 105, 106, 106, 113, 113, 135, 135, 143, 143, 144, 144, 151, 151, 162, 162, 167, 167, 199, 199, 212, 212, 228, 228, 238, 238, 246, 246, 249, 249, 269, 269, 273, 273, 334, 334, 334, 334, 379, 379, 388, 388, 393, 393, 408, 408], "q = (0, 1/2, 0)": [87, 87, 91, 91, 92, 92, 101, 101, 106, 106, 109, 109, 121, 121, 124, 124, 134, 134, 140, 140, 146, 146, 149, 149, 150, 150, 156, 156, 168, 168, 169, 169, 212, 212, 213, 213, 227, 227, 228, 228, 237, 237, 237, 237, 257, 257, 262, 262, 350, 350, 351, 351, 377, 377, 379, 379, 380, 380, 382, 382], "q = (0, 1/2, 1/2)": [91, 91, 92, 92, 98, 98, 100, 100, 100, 100, 108, 108, 119, 119, 126, 126, 135, 135, 142, 142, 143, 143, 150, 150, 150, 150, 157, 157, 166, 166, 169, 169, 212, 212, 213, 213, 227, 227, 227, 227, 236, 236, 237, 237, 256, 256, 263, 263, 350, 350, 351, 351, 376, 376, 380, 380, 381, 381, 382, 382], "q = (1/2, 1/2, 0)": [91, 91, 91, 91, 98, 98, 98, 98, 105, 105, 105, 105, 122, 122, 122, 122, 139, 139, 139, 139, 148, 148, 148, 148, 152, 152, 152, 152, 169, 169, 169, 169, 212, 212, 212, 212, 227, 227, 227, 227, 237, 237, 237, 237, 260, 260, 260, 260, 351, 351, 351, 351, 378, 378, 378, 378, 380, 380, 380, 380], "q = (1/2, 1/2, 1/2)": [92, 92, 92, 92, 99, 99, 99, 99, 104, 104, 104, 104, 124, 124, 124, 124, 136, 136, 136, 136, 146, 146, 146, 146, 154, 154, 154, 154, 169, 169, 169, 169, 213, 213, 213, 213, 227, 227, 227, 227, 237, 237, 237, 237, 260, 260, 260, 260, 351, 351, 351, 351, 378, 378, 378, 378, 380, 380, 380, 380]}, "dispersion_cm-1": {"(ζ, 0, 0)": {"ζ = 0": [0, 0, 0, 30, 46, 53, 63, 65, 66, 68, 85, 85, 86, 88, 97, 101, 105, 111, 112, 115, 134, 140, 143, 144, 146, 148, 151, 151, 158, 160, 167, 171, 197, 199, 209, 214, 227, 228, 238, 238, 246, 246, 248, 252, 266, 269, 271, 273, 334, 334, 334, 334, 374, 385, 385, 387, 391, 397, 403, 409], "ζ = 1/4*": [17, 21, 26, 37, 42, 54, 60, 61, 61, 70, 75, 78, 89, 97, 102, 103, 105, 109, 111, 115, 133, 141, 143, 143, 144, 145, 151, 151, 159, 163, 166, 170, 197, 199, 210, 214, 227, 228, 238, 238, 246, 246, 248, 251, 267, 269, 272, 274, 333, 334, 334, 334, 375, 384, 385, 389, 390, 396, 405, 409], "ζ = 1/2": [31, 31, 38, 38, 48, 48, 58, 58, 60, 60, 75, 75, 96, 96, 105, 105, 106, 106, 113, 113, 135, 135, 143, 143, 144, 144, 151, 151, 162, 162, 167, 167, 199, 199, 212, 212, 228, 228, 238, 238, 246, 246, 249, 249, 269, 269, 273, 273, 334, 334, 334, 334, 379, 379, 388, 388, 393, 393, 408, 408]}, "(0, ζ, 0)": {"ζ = 0": [0, 0, 0, 30, 46, 53, 63, 65, 66, 68, 85, 85, 86, 88, 96, 101, 106, 111, 112, 115, 134, 141, 143, 144, 146, 148, 151, 151, 158, 160, 167, 168, 196, 199, 209, 214, 227, 228, 238, 238, 246, 248, 251, 254, 266, 267, 269, 273, 334, 334, 334, 354, 374, 376, 385, 387, 389, 391, 397, 409], "ζ = 1/4*": [50, 53, 58, 77, 80, 80, 85, 88, 89, 93, 94, 94, 109, 109, 110, 113, 133, 135, 138, 141, 143, 143, 146, 146, 152, 155, 156, 156, 162, 163, 164, 164, 198, 201, 206, 210, 225, 226, 236, 238, 244, 245, 246, 249, 256, 257, 258, 263, 350, 351, 352, 360, 372, 373, 374, 376, 378, 379, 380, 387], "ζ = 1/2": [87, 87, 91, 91, 92, 92, 101, 101, 106, 106, 109, 109, 121, 121, 124, 124, 134, 134, 140, 140, 146, 146, 149, 149, 150, 150, 156, 156, 168, 168, 169, 169, 212, 212, 213, 213, 227, 227, 228, 228, 237, 237, 237, 237, 257, 257, 262, 262, 350, 350, 351, 351, 377, 377, 379, 379, 380, 380, 382, 382]}, "(0, 0, ζ)": {"ζ = 0": [0, 0, 0, 30, 46, 53, 63, 65, 66, 68, 85, 85, 86, 88, 96, 101, 105, 111, 112, 115, 134, 140, 143, 144, 146, 151, 151, 152, 158, 160, 167, 168, 196, 200, 209, 214, 227, 228, 238, 238, 246, 246, 251, 252, 266, 267, 272, 273, 334, 334, 334, 334, 374, 376, 387, 389, 391, 397, 406, 409], "ζ = 1/4*": [14, 17, 23, 33, 39, 57, 61, 63, 63, 67, 78, 81, 87, 97, 98, 99, 107, 110, 111, 114, 137, 141, 142, 145, 146, 149, 152, 152, 157, 159, 168, 168, 197, 200, 210, 213, 227, 227, 238, 238, 246, 246, 252, 252, 266, 267, 272, 273, 334, 334, 334, 334, 374, 376, 387, 388, 392, 396, 407, 410], "ζ = 1/2": [27, 27, 29, 29, 47, 47, 61, 61, 63, 63, 76, 76, 92, 92, 102, 102, 109, 109, 111, 111, 141, 141, 144, 144, 145, 145, 152, 152, 157, 157, 168, 168, 198, 198, 212, 212, 227, 227, 238, 238, 246, 246, 253, 253, 267, 267, 273, 273, 334, 334, 334, 334, 375, 375, 387, 387, 394, 394, 409, 409]}}, "density_of_states": {"bin_width_cm-1": 25, "percent_of_modes": [0, 2, 5, 10, 10, 12, 13, 2, 6, 11, 8, 0, 0, 3, 5, 11, 1]}, "mean_frequency_cm-1": 199, "mean_frequency_by_element_cm-1": {"Al": 317, "Cr": 219, "Se": 153}, "debye_temperature_of_the_mean_frequency_K": 382, "widest_gap_cm-1": 59, "branch_groups": [{"branches": 32, "range_cm-1": [0, 171], "kinetic_energy_percent": {"Se": 86}}, {"branches": 4, "range_cm-1": [195, 214], "kinetic_energy_percent": {"Se": 91}}, {"branches": 12, "range_cm-1": [224, 274], "kinetic_energy_percent": {"Cr": 75, "Se": 22}}, {"branches": 4, "range_cm-1": [333, 361], "kinetic_energy_percent": {"Al": 76, "Se": 23}}, {"branches": 8, "range_cm-1": [372, 410], "kinetic_energy_percent": {"Al": 80, "Se": 17}}], "zero_point_energy_meV_per_atom": 37.0, "vibrational_free_energy_meV_per_atom": {"50 K": 37, "100 K": 33, "200 K": 16, "298 K": -11, "600 K": -137, "1000 K": -362}, "vibrational_entropy_J_per_K_mol_atoms": {"50 K": 3.2, "100 K": 10.1, "200 K": 22.2, "298 K": 30.9, "600 K": 47.5, "1000 K": 60.1}, "isochoric_heat_capacity_J_per_K_mol_atoms": {"50 K": 6.3, "100 K": 13.9, "200 K": 20.6, "298 K": 22.7, "600 K": 24.4, "1000 K": 24.7}, "isochoric_specific_heat_at_298_K_J_per_g_K": 0.36, "mean_on_site_force_constant_N_per_m": {"Al": 178, "Cr": 161, "Se": 136}, "rms_displacement_along_one_axis_at_298_K_Å": {"Al": 0.104, "Cr": 0.091, "Se": 0.099}, "rms_displacement_along_one_axis_at_0_K_Å": {"Al": 0.052, "Cr": 0.043, "Se": 0.043}, "rms_displacement_by_axis_at_298_K_Å": {"Al": {"a": 0.11, "b": 0.095, "c": 0.106}, "Cr": {"a": 0.096, "b": 0.084, "c": 0.091}, "Se": {"a": 0.102, "b": 0.093, "c": 0.101}}}, "ground_state": {"method": "r²SCAN", "program": "dft", "energy_above_hull_meV_per_atom": 0, "magnetic_order": "ferromagnetic", "kind_of_order_is_decided_in_this_method": false}, "notes_on_the_results": {"notes": ["The optical frequencies at Γ are without the shift of the longitudinal modes, which takes none above the highest.", "The zone's boundary is listed only where a wave doubles the cell. The softest mode there has 75% of its kinetic energy on Se and 17% on Cr, and moves the atoms mostly along b.", "The forces are those of its calculated ferromagnetic order at 0 K.", "The remaining notes are on the crystal's structure and ground state.", "The magnetic order is undecided, since the lowest states are too close to rank with confidence.", "Without a U, the gap in r²SCAN of a compound with moments on an open d shell can be several times too narrow."]}, "run_times": {"this_property": ["r²SCAN single point, 113 runs (spin-polarised): from 21 s (20 atoms, 48 k-points) to 6.8 min (80 atoms, 12 k-points) on 16 vCPUs, summing to 3.7 h.", "PBEsol+U single point (20 atoms, 20 k-points, spin-polarised): 21 s on 4 vCPUs (AMD EPYC).", "PBEsol+U single point, 2 runs (20 atoms, spin-polarised): 14 s (84 k-points) and 19 s (96 k-points) on 16 vCPUs (AMD EPYC).", "PBEsol+U relaxation (20 atoms, 48 k-points, spin-polarised, 5 steps): 24 s on 16 vCPUs (AMD EPYC).", "PBEsol+U single point with band energies, 2 runs (20 atoms, 84 k-points, spin-polarised): 18 s (bands at 4 k-points) and 36 s (bands at 75 k-points) on 16 vCPUs (AMD EPYC).", "PBEsol+U DFPT permittivity and Born charges with their ground state (20 atoms, 60 k-points, further k-points of its own for the field's response, spin-polarised): 3.7 min on 16 vCPUs (AMD EPYC).", "phonopy, phonon spectrum and thermal properties from given force constants (20 atoms): 6 s on 4 vCPUs (Intel Xeon).", "phonopy, phonon density of states from given force constants (20 atoms): 2 s on 4 vCPUs (Intel Xeon).", "phonopy, phonon dispersion from given force constants (20 atoms): 2 s on 4 vCPUs (Intel Xeon).", "Together these used 61 vCPU-hours."]}}